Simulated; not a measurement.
{"formula": "Pd8Se2S", "space_group": "C2/m", "property": "plasma frequency and Fermi velocity", "method": {"name": "r²SCAN", "program": "The DFT code and BoltzTraP2 26.3.1", "known_error": "In our tests on 28 metals, its plasma frequencies missed the measured ones by 13% in the median and were mostly too high, most of all in the magnets Fe and FeSn, at 1.7 and 2.6 times the measured."}, "notes": ["BoltzTraP2 interpolated the bands from 914 irreducible k-points. The sums over the Fermi surface are at 300 K, without spin–orbit coupling. The plasma frequency is Drude's, unscreened. All electrons are taken to have one mean free path λ, which isn't calculated. Correlations that make electrons heavier are left out."], "structure": {"cell": {"a": 14.191, "b": 4.177, "c": 6.378, "beta": 113.49}, "sites": [["Pd", "4i", 0.0824, 0, 0.4278], ["Pd", "4i", 0.1749, 0, 0.974], ["Pd", "4i", 0.3035, 0, 0.6925], ["Pd", "4i", 0.4641, 0, 0.1692], ["Se", "4i", 0.3321, 0, 0.335], ["S", "2a", 0, 0, 0]], "relaxed_in": "r²SCAN", "starting_structure": "a calculated one from the Alexandria database"}, "values": {"plasma_frequency_eV": 2.96, "rms_fermi_velocity_1e5_m_per_s": 3.18, "resistivity_times_mean_free_path_1e-16_ohm_m2": 19.6, "lowest_plasma_frequency_eV": 2.0, "highest_plasma_frequency_eV": 3.6, "resistivity_times_mean_free_path_along_best_axis_1e-16_ohm_m2": 13.3, "resistivity_times_mean_free_path_along_worst_axis_1e-16_ohm_m2": 39.1}, "ground_state": {"method": "r²SCAN", "program": "dft", "energy_above_hull_meV_per_atom": 114, "magnetic_order": "none"}, "notes_on_the_results": {"notes": ["The plasma frequency is 3.60 eV at 9° from c, 3.04 along b and 2.00 at 9° from the normal to the bc plane, with a root mean square of 2.96. On their own k-mesh, these sums have 0.52 states per eV and atom at the Fermi level.", "The resistivity times λ is 13.3 × 10⁻¹⁶ Ω m² at 5° from c, 19.0 along b and 39.1 at 5° from the normal to the bc plane, with a harmonic mean of 19.6."]}, "run_times": {"this_property": ["r²SCAN single point with band energies, 5 runs (11 atoms, 270 k-points): from 22 s (bands at 352 k-points) to 46 s (bands at 914 k-points) on 16 vCPUs (Intel Xeon), summing to 2.9 min.", "BoltzTraP2, band interpolation and Boltzmann transport, 3 runs (11 atoms, 6 bands): from 4 s (352 irreducible k-points) to 8 s (914 irreducible k-points) on 4 vCPUs, summing to 17 s.", "Together these used 48 vCPU-minutes."]}}